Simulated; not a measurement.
{"formula": "CrN", "space_group": "Fm-3m", "property": "the optical frequencies, with the atoms that move in each", "method": {"name": "lattice dynamics at Γ, starting from the crystal as relaxed in r²SCAN+D3", "program": "our DFT code", "run_in": "r²SCAN+D3", "as_run": ["Our DFT code calculated the vibrations at Γ from displacements in r²SCAN+D3, for the relaxed crystal, in its magnetic order and averaged over that order's domains."], "in_general": "The harmonic frequencies at the zone centre of the primitive cell are calculated in the ground state's own method and magnetic order, for a metal or an insulator. They leave out the longitudinal shift, anharmonicity and the rest of the zone, so they can't show that a crystal is stable. Against 15 or more crystals' measurements, r²SCAN's and HSE06's highest frequency was typically 2 or 3% off, more if soft. Our DFT code gives the force constants, or VASP the forces on displaced atoms, from which our own scripts take them. The scripts impose the crystal's symmetry and the acoustic sum rule, and find the modes."}, "notes": ["Our DFT code calculated the vibrations at Γ from displacements in r²SCAN+D3, for the relaxed crystal, in its magnetic order and averaged over that order's domains."], "structure": {"cell": {"a": 4.127}, "sites": [["Cr", "4a", 0, 0, 0], ["N", "4b", 0.5, 0.5, 0.5]], "relaxed_in": "r²SCAN+D3", "starting_structure": "a measured one from the Crystallography Open Database"}, "values": {"lowest_optical_vibration_at_Γ_in_cm⁻¹": 394, "highest_vibration_at_Γ_without_the_longitudinal_shift_in_cm⁻¹": 394}, "notes_on_the_results": {"notes": ["Optical vibrations at Γ in cm⁻¹: 394 (×3). Its kinetic energy is 79% N and 21% Cr. In a polar crystal these are the transverse frequencies.", "Each element's frequency in cm⁻¹, if one of its atoms moved in every primitive cell, all in step, with the other atoms held, as a root mean square over sites and directions: Cr 181 and N 349. That leaves out the forces between an atom and its own copies, the nearest 2.9 Å away, so an atom that moved alone could be far faster. The root mean square of all the frequencies at Γ, with the three acoustic ones as zero, is 278 cm⁻¹."]}, "run_times": {"this_calculation": ["Our DFT code, r²SCAN+D3 finite-difference Γ-point phonons with their ground state (8 atoms, 540 k-points, spin-polarised): 2.5 min on 16 vCPUs (Intel Xeon)."]}}